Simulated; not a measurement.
{"formula": "Li10Zn4O9", "space_group": "P4_2/nmc", "property": "band gap", "method": {"name": "HSE06, without phonons or spin–orbit coupling, but for the values that name the coupling", "program": "dft", "known_error": "In our tests on crystals other than halides to which it gave 4 to 6 eV, HSE06 missed 14 measured band gaps by 0.4 eV on average, nearly always too narrow, and 28 edges of absorption by as much, either way."}, "structure": {"origin_choice": 2, "cell": {"a": 9.666, "c": 4.624}, "sites": [["Li", "4d", 0.25, 0.25, 0.0794], ["Li", "16h", 0.0627, 0.1059, 0.5389], ["Zn", "8g", 0.25, 0.5883, 0.5184], ["O", "2a", 0.75, 0.25, 0.75], ["O", "8f", 0.5765, 0.4235, 0.25], ["O", "8g", 0.25, 0.0924, 0.3191]], "relaxed_in": "r²SCAN", "starting_structure": "a calculated one from the Materials Project"}, "values": {"band_gap_eV": 4.14, "gap_type": "direct", "valence_top_at": "Γ", "conduction_bottom_at": "Γ", "least_direct_gap_eV": 4.14, "band_gap_with_spin_orbit_eV": 4.14}, "ground_state": {"method": "r²SCAN", "program": "dft", "energy_above_hull_meV_per_atom": 0, "band_gap_eV": 2.96, "magnetic_order": "none"}, "notes_on_the_results": {"notes": ["Spin–orbit coupling doesn't change the gap in r²SCAN on this structure, and so is taken not to change HSE06's."]}, "run_times": {"this_property": ["HSE06 single point with band energies (46 atoms, 45 k-points, bands at 5 k-points): 45 s on 16 vCPUs (AMD EPYC).", "r²SCAN+SOC single point with band energies (46 atoms, 24 k-points, with a search for the band edges over many further k-points): 23 s on 16 vCPUs (AMD EPYC).", "Together these used 18 vCPU-minutes.", "Of these, the runs added for a study of the band edges with spin–orbit coupling (methods run: r²SCAN+SOC) used 6.1 vCPU-minutes.", "A calculation may also rest on runs that weren't added for it."]}}